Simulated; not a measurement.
{"material": "amorphous B₅₈Si₂₄Y₁₈ oxide", "nominal_atomic_percent": {"B": 22.14, "O": 61.83, "Si": 9.16, "Y": 6.87}, "how_its_cells_were_made": "The learned potential PET-MAD-S 1.6 cooled 6 melts of about 100 atoms (starting temperature 3900 to 4300 K) at 110 to 120 K/ps, with its pressure corrected to DFT's, to 45% of their starting temperature, and then to 300 K in a few ps. VASP, in r²SCAN+rVV10 without spin, then relaxed each glass's atoms and volume at 0 K. Springs kept the hot anions from pairing. So fast a quench leaves more disorder than a real glass has, and the composition may really crystallise or unmix.", "cell": "Number 6 of 6. One cell's values scatter about the glass's.", "atoms_in_the_cell": {"B": 23, "O": 63, "Si": 9, "Y": 7}, "structure": {"method": "A learned potential's quench, last relaxed in r²SCAN+rVV10 by our DFT code.", "cubic_cell_side_angstrom": 10.764, "positions_angstrom": {"B": [[3.54, 9.41, 10.18], [1.53, 9.36, 3.37], [4.55, 2.74, 7.42], [9.74, 4.22, 8.76], [10.0, 2.74, 4.84], [0.54, 4.08, 0.73], [3.44, 9.76, 4.77], [3.24, 2.59, 9.69], [4.78, 4.58, 5.69], [8.15, 10.05, 3.76], [6.85, 6.78, 8.85], [3.84, 4.95, 3.39], [8.42, 7.95, 10.75], [7.2, 6.53, 1.46], [0.77, 5.19, 7.05], [8.22, 2.47, 9.79], [9.99, 0.84, 3.6], [9.02, 5.14, 0.13], [10.73, 10.19, 8.0], [7.89, 8.7, 5.75], [4.54, 10.2, 1.29], [3.98, 1.03, 6.05], [10.59, 5.04, 3.92]], "O": [[7.68, 3.16, 0.06], [10.74, 4.25, 7.85], [9.14, 3.02, 8.92], [7.91, 3.81, 2.72], [3.68, 3.05, 8.42], [4.06, 4.16, 4.57], [3.47, 10.4, 0.36], [7.95, 7.76, 1.29], [0.42, 1.23, 3.12], [7.68, 7.67, 9.52], [1.02, 8.2, 3.92], [0.41, 0.59, 7.65], [9.7, 5.99, 3.37], [3.46, 6.14, 10.63], [9.33, 5.32, 9.49], [1.26, 6.81, 1.18], [7.16, 9.78, 2.83], [6.82, 7.81, 5.38], [4.03, 2.93, 10.73], [0.21, 6.36, 6.71], [2.08, 1.93, 9.7], [4.44, 9.34, 2.28], [2.87, 7.64, 7.13], [5.74, 6.78, 1.16], [0.38, 2.61, 5.5], [7.17, 6.22, 2.9], [3.78, 6.26, 3.48], [3.53, 4.21, 2.29], [4.84, 1.45, 7.07], [3.77, 8.45, 4.76], [7.72, 5.29, 5.19], [1.02, 3.13, 1.51], [5.27, 5.87, 5.72], [3.27, 1.67, 2.26], [7.92, 1.17, 9.55], [2.59, 9.4, 9.22], [9.4, 10.37, 3.27], [9.69, 4.04, 4.39], [7.29, 6.33, 7.61], [7.81, 1.32, 1.83], [5.68, 6.34, 9.31], [2.9, 1.83, 5.78], [1.96, 4.72, 6.68], [9.24, 1.68, 4.41], [8.11, 9.95, 0.26], [5.7, 2.87, 1.9], [9.75, 7.95, 10.58], [9.53, 9.94, 8.71], [1.36, 7.04, 9.27], [5.69, 0.1, 0.91], [4.27, 10.62, 5.45], [1.27, 4.67, 10.45], [1.14, 4.99, 3.97], [5.09, 3.78, 6.71], [8.78, 8.33, 6.61], [2.32, 10.23, 4.11], [7.83, 5.59, 0.58], [9.97, 4.55, 0.9], [1.15, 9.64, 2.08], [4.55, 8.49, 10.26], [0.61, 8.96, 7.73], [7.91, 9.89, 5.07], [10.29, 0.69, 10.75]], "Si": [[9.06, 0.08, 9.99], [8.22, 5.14, 3.62], [4.13, 2.85, 1.58], [4.84, 6.93, 10.58], [7.19, 10.65, 1.42], [6.81, 6.3, 6.04], [7.27, 2.84, 1.62], [1.99, 8.22, 8.27], [1.83, 6.19, 10.61]], "Y": [[10.5, 7.92, 2.02], [2.22, 6.81, 5.23], [5.34, 7.81, 3.4], [1.47, 2.43, 7.45], [1.96, 2.7, 3.85], [1.4, 0.91, 0.99], [9.74, 7.46, 8.28]]}}, "density": {"method": "The volume that VASP's r²SCAN+rVV10 gave after the learned potential's quench.", "known_error": "It was 4% from the measured density (root mean square) in 45 oxide glasses and dense films.", "g_per_cm3": 2.84}, "thermal_conductivity": {"method": "Calculated by the harmonic theory of Allen and Feldman, in r²SCAN+rVV10 without spin, by our plane-wave PAW DFT code. That relaxed the cell's atoms again at its volume, to 0.003 eV/Å, and found its force constants by perturbation theory, at 500 eV and Γ. They were interpolated to 4×4×4 wavevectors, with the long-ranged forces of the Born charges. A mode's diffusivity sums its couplings to the others by the heat flux, and we gave that sum's delta function a Gaussian's standard deviation of 1.6 meV, which is four spacings of the lower half of the modes. The modes have Bose–Einstein statistics, and the structure is frozen at every temperature. Anharmonicity, the long free paths of sound waves, any electrons' heat and a film's interfaces are left out.", "known_error": "It usually reads low, and it failed its check on films. For about 55 bulk oxide glasses at room temperature, it gave a median 0.8 of the measured value, and 0.65 to 1.1 for eight in ten. About a quarter of those were measured as diffusivities, which we multiplied by our own heat capacities. For 19 oxide and nitride films the median was 0.8 too, but that range was 0.5 to 1.6, and it predicted the changes between one laboratory's films no better than assuming none. In–Zn and In–Ga–Zn oxides read 0.45 to 0.75, and no oxide of Hf or Zr could be checked. Other temperatures are nearly unchecked, and the cold values can be much lower still, as Si₃N₄'s was at 100 K.", "at_300_k_w_per_m_k": 0.678, "along_x_y_and_z_at_300_k_w_per_m_k": [0.653, 0.676, 0.705], "by_temperature_w_per_m_k": {"100 K": 0.364, "150 K": 0.484, "200 K": 0.568, "250 K": 0.63, "300 K": 0.678, "400 K": 0.748, "500 K": 0.796, "600 K": 0.829}}, "dielectric_response": {"method": "Perturbation theory in r²SCAN+rVV10 by our DFT code, on a shifted 2×2×2 mesh, with the ions' part from the harmonic modes at Γ. One soft mode can dominate that part in a cell.", "known_error": "These weren't themselves checked against measurements. In 356 oxide cells both constants were a median 2% above those of a method in VASP, whose static constant erred by about 25% against measured oxides. That one was 1.6 to 1.8 times too high for five of nine films with much La or Zr, and only 0.4 to 0.6 of the four highest measured constants, those of Nb₂O₅, SrTa₂O₆, LaLuO₃ and a bismuth borate.", "electronic_dielectric_constant": 2.57, "static_dielectric_constant": 6.56, "mean_born_charges_e": {"B": 2.26, "O": -1.71, "Si": 3.38, "Y": 3.66}}, "run_times": ["r²SCAN+rVV10 relaxation, perturbation theory with a field and Allen–Feldman sums in our DFT code (102 atoms): 452 s on 16 vCPUs (AMD EPYC)."]}